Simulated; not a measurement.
{"formula": "ScTaSn", "space_group": "P4/nmm", "property": "magnetic moments under pressure", "method": {"name": "r²SCAN, from cells of slightly less and more volume with the shape and atoms relaxed, at 0 K", "program": "dft", "known_error": "In our tests of r²SCAN on three strongly magnetic metals, the net moment's fall with pressure was within 12% of the measured one in two of them, but three times too small in YFe₂, and in 29 crystals whose d ln m/d ln V was 1 or more, another meta-GGA found no magnetic order in half, and typically differed by a factor of two in the rest."}, "notes": ["The values leave out spin–orbit coupling."], "caution": "Some of these results are doubtful; see the notes after them.", "values": {"log_moment_slope_with_log_volume": 0.1, "hydrostatic_bulk_modulus_GPa": 110}, "structure": {"origin_choice": 2, "cell": {"a": 4.094, "c": 7.704}, "sites": [["Sc", "2c", 0.25, 0.25, 0.3384], ["Ta", "2a", 0.75, 0.25, 0], ["Sn", "2c", 0.25, 0.25, 0.7281]], "relaxed_in": "r²SCAN", "starting_structure": "a calculated one from the Alexandria database"}, "ground_state": {"method": "r²SCAN", "program": "dft", "energy_above_hull_meV_per_atom": 55, "magnetic_order": "ferromagnetic", "kind_of_order_is_decided_in_this_method": false}, "notes_on_the_results": {"notes": ["With 2% less and more volume (steps of 0.02 in ln V), and the shape and atoms relaxed, in the same magnetic order, the pressure changes by +2.29 and −2.10 GPa, which is a bulk modulus of 110 GPa. Each 1% of volume changes a by 0.34% and c by 0.31%.", "The integral of the spin density's size, which is 0.16 μB per atom, changes by −0.34% when squeezed and by +0.06% when stretched, so d ln m/d ln V is 0.10. The net moment changes by 0.000 and −0.001 μB per formula unit.", "In this method a strain lowers the structure's energy, so it is mechanically unstable, and these results are for it with its symmetry kept.", "The remaining notes are on the crystal's structure and ground state.", "The magnetic order is undecided, since the lowest states are too close to rank with confidence. DFT often gives a metal weak moments that the real one lacks, so this one's may not be real."]}, "run_times": {"this_property": ["r²SCAN relaxation in a fixed cell, 5 runs (6 atoms, 648 k-points, spin-polarised): from 12 s (2 steps) to 26 s (4 steps) on 16 vCPUs (Intel Xeon), summing to 90 s."]}}